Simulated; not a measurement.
{"formula": "Cs2NaAsS4", "space_group": "C2/m", "property": "relaxed structure and formation energy", "method": {"name": "r²SCAN+rVV10", "program": "dft"}, "notes": ["A learned potential took the relaxation's first steps, and DFT finished it. No distortion of lower symmetry was looked for, except any that an order of spins or orbitals brings, so the crystal may be unstable against one.", "The hull is built from a list of measured and predicted phases of these elements, in the same method. Most of those were relaxed by a learned potential and then loosely by DFT, which in a few left the potential's cell as it was.", "A label such as Cs1 counts that element's sites, in the structure's order.", "The formation energy is relative to bcc Cs, bcc Na, grey As and orthorhombic S₈.", "The gap in r²SCAN+rVV10 is typically 20 to 30% too narrow, by our tests."], "structure": {"cell": {"a": 12.715, "b": 7.121, "c": 11.745, "beta": 111.26}, "sites": [["Cs", "4i", 0.0278, 1, 0.3139], ["Cs", "4i", 0.3234, 1, 0.9054], ["Na", "4i", 0.3451, 1, 0.5678], ["As", "4i", 0.3121, 1, 0.2631], ["S", "4i", 0.165, 1, 0.0974], ["S", "4i", 0.4659, 1, 0.2222], ["S", "8j", 0.1884, 0.2531, 0.6269]], "relaxed_in": "r²SCAN+rVV10", "before_relaxation": {"source": "a guess, made by putting other elements into another crystal's structure, and relaxing or resizing it with learned potentials", "space_group": "P-1", "cell": {"a": 7.183, "b": 7.386, "c": 11.852, "alpha": 107.05, "beta": 90.32, "gamma": 118.91}, "sites": [["Cs", "2i", 0.0313, 0.061, 0.3156], ["Cs", "2i", 0.3247, 0.6497, 0.906], ["Na", "2i", 0.3431, 0.6856, 0.5672], ["As", "2i", 0.3177, 0.6347, 0.267], ["S", "2i", 0.0677, 0.6256, 0.3731], ["S", "2i", 0.1769, 0.3519, 0.1052], ["S", "2i", 0.4394, 0.3725, 0.6258], ["S", "2i", 0.4682, 0.9386, 0.2259]]}}, "values": {"formation_energy_eV_per_atom": -1.041, "energy_above_hull_meV_per_atom": 10, "cohesive_energy_eV_per_atom": 3.3, "band_gap_eV": 2.32, "gap_is_direct": true, "least_direct_gap_eV": 2.32, "density_g_per_cm3": 3.3, "volume_Å3_per_atom": 30.97, "magnetic_order": "none", "dimensions_of_bonding": 3, "is_polar": false, "nearest_neighbours_Å": {"As–S": 2.15, "Na–S": 2.75, "Cs–S": 3.5}, "neighbours": {"Cs1": "9 S at 3.56 to 3.94 Å, 1 As at 3.87 Å and 3 Na (2 at 3.95 and 1 at 4.05 Å) [2 more As at 4.40 Å]", "Cs2": "7 S at 3.50 to 3.58 Å", "Na": "5 S (1 at 2.75, 2 at 2.79 and 2 at 2.95 Å) [distorted NaS₅ square pyramid]", "As": "4 S (1 at 2.15 and 3 at 2.18 Å) and 1 Cs at 3.87 Å", "S1": "1 As at 2.15 Å and 4 Cs (1 at 3.53, 2 at 3.56 and 1 at 3.57 Å)", "S2": "1 As at 2.18 Å, 1 Na at 2.75 Å and 4 Cs (1 at 3.50, 1 at 3.51 and 2 at 3.72 Å)", "S3": "1 As at 2.18 Å, 2 Na at 2.79 and 2.95 Å and 4 Cs at 3.56 to 3.94 Å"}, "lowest_mixture_of_other_formulas": [{"formula": "Cs3AsS4", "space_group": "Pnma", "share_of_atoms": 0.667, "formation_energy_eV_per_atom": -1.112, "structure_is_from": "Alexandria"}, {"formula": "Na3AsS4", "space_group": "P-42_1c", "share_of_atoms": 0.333, "formation_energy_eV_per_atom": -0.931, "structure_is_by_analogy": true}], "energy_above_that_mixture_meV_per_atom": 10}, "notes_on_the_results": {"notes": ["The crystal's relaxation began in space group P-1 with 16 atoms in the primitive cell, and ended within 0.03 Å of the higher symmetry of space group C2/m.", "Through its 5 S, Na shares edges with 2 Na and 1 As, and corners with 3 As. Through its 4 S, As shares an edge with 1 Na, and corners with 3 Na. That count leaves out Cs.", "No other structure of this formula was found to lie lower.", "No moments survive from a start with parallel spins.", "The band gap is direct, at Γ."], "on_the_method": {"known_error": "On compounds with a large volume per atom in our tests, it missed measured formation enthalpies by 0.06 eV per atom and volumes by 1.7% on average. Its competing phases and elements may have used any of our builds. Put on one zero, their energies agreed within 0.13 meV per atom in nine of ten, but about one magnetic run in fifty ended in another state."}}, "run_times": {"relaxation_and_ground_state": ["The learned potential PET-MAD, first guess at the structure, which DFT may not use (16 atoms): 13 s on 4 vCPUs (Intel Xeon).", "r²SCAN+rVV10 single point (16 atoms, 24 k-points, spin-polarised): 7 s on 16 vCPUs (AMD EPYC).", "r²SCAN+rVV10 relaxation, 2 runs (16 atoms): 16 s (24 k-points, 8 steps) and 32 s (90 k-points, 2 steps) on 16 vCPUs.", "r²SCAN+rVV10 single point with band energies, 2 runs (16 atoms, 24 k-points): 6 s (bands at 7 k-points) and 16 s (bands at 88 k-points) on 16 vCPUs.", "Together these used 21 vCPU-minutes."]}}